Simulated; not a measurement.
{"formula": "Nb6NiGa2", "space_group": "P-62m", "property": "optical response and colour of a metal", "method": {"name": "r²SCAN", "program": "dft", "known_error": "In our tests on 21 metals, its reflectance near 633 nm missed the measured one by 4 percentage points in the median, but by 19 to 28 in copper, TiN and AuAl₂, and in an earlier test by 38 in VN."}, "notes": ["The spectrum is that of independent particles, without local fields or spin–orbit coupling. The free electrons' damping isn't calculated, but taken as 0.1 eV. The transitions between bands are smeared by 0.1 eV, and their lifetimes, which would smooth peaks and dips, are left out.", "A reflectance is a flat surface's at normal incidence, and the colour is that of its mirror reflection in daylight. They and ε are means over polarisations. The film is free-standing and has that mean ε, and the sunlight is AM1.5G. The sphere is far smaller than the wavelength, and a value for a range is a mean over photon energy.", "The lowest plasmon is taken as the first energy at which ε₁ rises through zero with an ε₂ under 2, or under 5 if that zero is sharp. The strongest peak of energy loss can lie far higher. Over 8 eV ε₁ often grazes zero, so the plasmon can be many eV wide, and another zero could have counted. Its energy hasn't been tested against measurement."], "structure": {"cell": {"a": 7.116, "c": 3.438}, "sites": [["Nb", "3f", 0.4076, 0, 0], ["Nb", "3g", 0.7466, 0, 0.5], ["Ni", "1a", 0, 0, 0], ["Ga", "2d", "1/3", "2/3", 0.5]], "relaxed_in": "r²SCAN", "starting_structure": "a calculated one from the Alexandria database"}, "values": {"unscreened_plasma_energy_of_free_electrons_eV": 2.86, "least_unscreened_plasma_energy_over_polarisations_eV": 1.96, "polarisation_of_plasmon_and_onset": "along c", "lowest_plasmon_eV": 19.4, "interband_onset_eV": null, "reflectance_percent": {"450 nm": 53, "550 nm": 56, "633 nm": 58, "650 nm": 57}, "permittivity_at_633_nm": {"ε1": 3.2, "ε2": 29}, "interband_ε2": {"0.5 eV": 57, "0.75 eV": 54, "1 eV": 46, "1.25 eV": 43, "1.5 eV": 36, "2 eV": 29, "3 eV": 18, "5 eV": 11}, "colour_CIELAB": {"L*": 80, "a*": 1, "b*": 3, "C*": 3}, "sunlight_absorbed_by_an_opaque_piece_percent": 40, "daylight_through_a_10_nm_film_percent": 17, "width_of_hyperbolic_range_eV": 0.0, "absorption_of_a_small_sphere_in_water_um2_per_um3": {"400 to 700 nm": 12, "700 to 1350 nm": 3.7}, "mean_interband_ε2_from_800_to_2500_nm": 46}, "ground_state": {"method": "r²SCAN", "program": "dft", "energy_above_hull_meV_per_atom": 47, "magnetic_order": "none"}, "notes_on_the_results": {"notes": ["The free electrons' plasma energy is 2.86 eV (2.0 across c and 4.1 along c). The plasmon is given for light polarised along c, where the crystal conducts best. That polarisation's ε₁ first rises through zero at 1.19 eV, but with an ε₂ of 36 that is too damped to count as a plasmon. The lowest zero that is sharp, or has little loss, is the plasmon at 19.40 eV.", "For light polarised along c, the ε₂ of the transitions between bands is already over 1 at 0.3 eV, the lowest energy that is looked at, so no onset is given. A clear window, in which it stays under 1 just above the plasmon, is looked for only where the plasmon lies under 5 eV.", "At 633 nm, depending on the polarisation, it reflects 59% across c and 56% along c, a contrast of 3 points.", "The absorption of a small sphere of it in water has no strong, clear peak between 0.5 and 5 eV, but rises to 47 μm² per μm³ by 5 eV. The sphere's plasmon needs ε₁ near −3.5 and a small ε₂.", "From 0.3 eV, the lowest energy that is looked at, to 1.18 eV, ε₁ is negative for one polarisation and positive for another, and that is the widest of several such stretches. But to count as hyperbolic it has to be larger in size than ε₂ in both, and no such range is 0.05 eV wide. Within that stretch it comes nearest at 0.56 eV, where ε is 31 + 41i across c and −33 + 80i along c."]}, "run_times": {"this_property": ["r²SCAN single point with independent-particle optics (9 atoms, 468 k-points, 144 bands, k·p interpolation between the k-points): 99 s on 4 vCPUs (AMD EPYC)."]}}